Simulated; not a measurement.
{"property": "capture of carriers at a defect's level", "host": "wurtzite AlN", "formula": "AlN", "space_group": "P6_3mc", "defect": "Ge on a site of Al next to Hf on a site of Al", "symbol": "Ge_Al–Hf_Al", "level": "(0/-1)", "series": ["Capture at the levels of Ge_Al–Hf_Al in wurtzite AlN", "Capture at the (0/-1) level of Ge_Al in wurtzite AlN, alone and with a neighbouring defect", "Capture at the (0/-1) level of Hf_Al in wurtzite AlN, alone and with a neighbouring defect"], "method": "Every value is calculated by DFT, and not measured, in our plane-wave PAW DFT code. Each is under its method's name: the screened hybrid HSE06; DD-r²SCAN, which is r²SCAN with a share of 1/ε∞ = 0.236 of unscreened exact exchange; the middle-range hybrid HISS; or plain r²SCAN, whose gap is too narrow. The cell has 160 sites, on r²SCAN's lattice, with one mean-value k-point and smooth cutoffs centred on 480 eV (HSE06 and HISS) and 510 eV (DD-r²SCAN and r²SCAN). Each charge's start came from a search of many sites, shapes and spins in r²SCAN and HSE06, on an earlier build. HSE06 relaxed those starts. To find two states that a downhill path joins, one charge's structure is then given the other charge and relaxed. Each method relaxed both states at those spins, and followed each along the line through the minima, with closed shells kept unpolarised. Lower electronic states were searched for at both minima's structures, and not at the other points. The points take a looser SCF tolerance than the default, which moved a test's energy by under 0.2 meV. Where the carrier leaves its orbital on the defect, the difference of the two curves is extended as a straight line. Levels have Kumagai and Oba's correction (Phys. Rev. B 89, 195205), and count from that method's own band edges. The ions beyond the cell are added, as a second vibration that a point charge displaces, to the relaxation energies, Huang–Rhys factors, light, barriers and cross-sections. Cross-sections follow Alkauskas, Yan and Van de Walle (Phys. Rev. B 90, 075202), on each method's anharmonic curves. All take HSE06's electron–phonon coupling with the bands within 26 meV of the edge, uncorrected for the cell's charge, and a point charge's Sommerfeld factor at HSE06's harmonic mean mass. That analysis is by our own code. There is no spin–orbit coupling, dispersion term, vibrational entropy or narrowing of the gap by vibrations.", "lab_check": {"result": "This kind missed most of the marks that were set before it was compared with measurements. Only its levels passed. The figures are HSE06's, mostly for Si, Ge and GaN, and no gate oxide or silicon nitride was checked.", "levels": "Passed in HSE06 and DD-r²SCAN, and missed in the other two. 55 of 57 were found, and missed by 0.13 eV on average (10% of the gap), and by up to 0.67. DD-r²SCAN's missed by 0.13, HISS's by 0.18 and r²SCAN's by 0.28. Differences within a host missed by 0.14 eV, which is 90% of their mean size, though those over 0.2 eV had the right sign in 93% of pairs. The only three in oxides (Ga₂O₃ and ZnO) were all about 0.4 eV too shallow (34 to 71% of their depth). HSE06's gaps of GaN and AlN are 8% too narrow, and the other hybrids' 5 to 16% too wide. Oxides' gaps may be further off.", "relaxation_energies": "Missed. 20 were too large by 0.17 eV on average (53% of the measured mean), as an offset and not a factor, and the other hybrids' were larger still. In GaN about 0.07 eV of that comes from how the measured ones are defined. Changes within a host were good to 28%, and those over 0.1 eV had the right sign in 96% of pairs. Ten phonon energies were 37% too low, largely as they leave out the ions beyond the cell.", "light": "Missed. All 16 energies were too low, by 0.45 eV on average (17%; DD-r²SCAN's missed by 12% and HISS's by 11%) and by up to 1.3 in ZnO, though changes over 0.2 eV within a host all had the right sign. Ten widths in GaN were within 11% on average, but their order was unreliable.", "cross_sections": "Missed badly. 30 of 44 got a value. The 16 that release under three times their relaxation energy were off by a median factor of 10, and by up to 10⁵. The other 14 were off by a median factor of about 6,000, and by up to 10¹⁰ or more, nearly all too low, as were all 7 at attractive centres.", "barriers": "Missed. The cross-sections' own had a value for only 11, which missed by 0.02 eV on average, or as much as their size. Of the 16 classical barriers on the curves, 8 were under 0.1 eV, and the rest were 0.12 to 2.3 eV. So a high barrier or a small cross-section here doesn't show that the real capture is slow."}, "known_error": "A random sample, of 69 levels of 25 defects, was repeated in HSE06 in a cell about twice as large, at one k-point. In gaps over 2 eV the levels moved by 0.3% of the gap on average, the relaxation energies by 1.5% of their mean and the barriers by 5% of theirs. In narrower gaps those were 1.3%, 7% and 27%, the last mostly in a few cases. Cross-sections typically moved under twofold, but at worst by over 10⁵ (in Ge). By the later, fuller set of those repeats, about one in nine distances between the minima, and one in seven Huang–Rhys factors, moved by 10% or more. Searching 26 crossings in all coordinates changed their barriers by about 20% of their mean, and lowered 5 by over 0.1 eV. In a small cell, VASP's HSE06 repeated 172 sums of the two relaxation energies to 0.3% of their mean in the wider gaps, and to 0.5% in the narrower. In one more it ended in another electronic state, and was 55% higher. A barrier that rests on an extended curve is rough. Searching 61 defects again, with three times the random moves, found a lower state at 7 of their 183 stable charges (4%).", "definitions": "Q is the mass-weighted distance along the straight line from the higher charge's minimum (x = 0) to the lower's (x = 1). A charge's relaxation energy is its energy at the other's structure above its own minimum. Its phonon energy is from the cell's curvature along Q about that minimum, and its Huang–Rhys factor counts the phonons in its relaxation. A barrier on the curves is the least classical energy at which the two states meet, with the carrier at its band's edge. Tunnelling or a crossing off the line can make a real activation energy far lower, and a repulsive centre's field adds to it. Marcus's is (released − λ)²/4λ, for the mean relaxation energy λ, where the two are within twofold. A capture is inverted if it releases more than the final charge's relaxation energy. Light's energies are vertical ones, between the level and that band's edge. They're given where they lie in the gap and both charges keep the carrier on the defect, and don't show that it glows. A width is at half height, for a Gaussian. It takes one vibration along the line for all those in the cell, and so is narrower than they would give wherever soft and stiff ones both take part. A cross-section is for direct capture by many phonons alone, into one final structure, and is the coefficient over √(3kT/m), with the density-of-states mass. It leaves out capture through excited or hydrogen-like states, other vibrations, Auger capture and light, so a real one can be far larger. The carrier is taken to be in its band, though many oxides trap holes by themselves. A host's atom between the sites, with an empty site beside it, has sometimes just swung aside by about 1 Å, with its bonds whole. A small v is a vacancy.", "band_gap_eV": {"HSE06": 5.59, "DD-r²SCAN": 6.65, "HISS": 6.62, "r²SCAN": 4.91}, "level_above_valence_band_eV": {"HSE06": 4.71, "DD-r²SCAN": 5.23, "HISS": 5.3, "r²SCAN": 4.12}, "distance_between_the_minima_u½Å": {"HSE06": 2.25, "DD-r²SCAN": 2.36, "HISS": 2.32, "r²SCAN": 2.26}, "longest_move_of_an_atom_Å": {"HSE06": 0.15, "DD-r²SCAN": 0.16, "HISS": 0.16, "r²SCAN": 0.15}, "part_of_each_relaxation_energy_from_ions_beyond_the_cell_eV": 0.2, "states": [{"charge": 0, "net_spin_μB": 0, "structure_in_HSE06": "One Ge lies on a 4-fold site of Al, with 3 N at 1.95 to 1.96 Å. One Hf lies on a 4-fold site of Al, with 4 N at 1.99 to 2.11 Å. Those two atoms are 2.79 Å apart. Of the host's other atoms, these have drawn together: Al–N from 3.08 to 2.00 Å.", "relaxation_energy_eV": {"HSE06": 0.75, "DD-r²SCAN": 0.8, "HISS": 0.81, "r²SCAN": 0.75}, "phonon_energy_meV": {"HSE06": 30, "DD-r²SCAN": 30, "HISS": 30, "r²SCAN": 29}, "Huang_Rhys_factor": {"HSE06": 20.0, "DD-r²SCAN": 22.0, "HISS": 22.0, "r²SCAN": 20.0}}, {"charge": -1, "net_spin_μB": 1, "structure_in_HSE06": "One Ge lies on a 4-fold site of Al, with 3 N at 1.99 to 2.00 Å and 1 Hf at 2.59 Å. One Hf lies 0.32 Å from a 4-fold site of Al, with 4 N at 2.01 to 2.24 Å and 1 Ge at 2.59 Å. Those two atoms are 2.59 Å apart. Of the host's other atoms, these have drawn together: Al–N from 3.08 to 1.97 Å.", "relaxation_energy_eV": {"HSE06": 0.76, "DD-r²SCAN": 0.81, "HISS": 0.81, "r²SCAN": 0.75}, "phonon_energy_meV": {"HSE06": 32, "DD-r²SCAN": 31, "HISS": 32, "r²SCAN": 32}, "Huang_Rhys_factor": {"HSE06": 19.0, "DD-r²SCAN": 21.0, "HISS": 21.0, "r²SCAN": 19.0}}], "electron_capture": {"reaction": "Ge_Al–Hf_Al(0) + e⁻ → Ge_Al–Hf_Al(-1)", "centre": "neutral", "energy_released_eV": {"HSE06": 0.88, "DD-r²SCAN": 1.41, "HISS": 1.32, "r²SCAN": 0.78}, "barrier_on_the_curves_eV": {"HSE06": 0.01, "HISS": 0.08, "r²SCAN": 0.0}, "Marcus's_barrier_eV": {"HSE06": 0.01, "DD-r²SCAN": 0.12, "HISS": 0.08, "r²SCAN": 0.0}, "emitted_light_eV": {"HSE06": 0.13, "DD-r²SCAN": 0.61, "HISS": 0.5}, "its_width_at_0_K_eV": {"DD-r²SCAN": 0.47}, "absorbed_light_that_frees_the_carrier_eV": {"HSE06": 1.63, "DD-r²SCAN": 2.21, "HISS": 2.12, "r²SCAN": 1.53}, "doubts_on_the_cross_section": "The coupling along the line is very weak, as it is where symmetry forbids it, so other vibrations, or a band just past the edge, may carry the capture.", "direct_multiphonon_cross_section_at_300_K_cm²": {"HSE06": 1e-17, "DD-r²SCAN": 9.3e-19, "HISS": 1.9e-18, "r²SCAN": 1.1e-17}, "its_range_among_the_hybrids_in_decades": 1.0, "in_HSE06": {"coupling_eV_per_u½Å": 0.0013, "coupling_taken_at": "Ge_Al–Hf_Al(-1)", "Sommerfeld_factor_at_300_K": 1.0, "coefficient_at_300_K_cm³_per_s": 2.2e-10, "cross_section_cm²": {"150 K": 1.5e-17, "450 K": 8e-18}, "its_activation_energy_near_300_K_eV": -0.01}}, "hole_capture": {"reaction": "Ge_Al–Hf_Al(-1) + h⁺ → Ge_Al–Hf_Al(0)", "centre": "attractive", "energy_released_eV": {"HSE06": 4.71, "DD-r²SCAN": 5.23, "HISS": 5.3, "r²SCAN": 4.12}, "barrier_on_the_curves_eV": {"HSE06": "over 2.5", "DD-r²SCAN": "over 2.5", "HISS": "over 2.5", "r²SCAN": "over 2.5"}, "Marcus's_barrier_eV": {"HSE06": "over 2.5", "DD-r²SCAN": "over 2.5", "HISS": "over 2.5", "r²SCAN": "over 2.5"}, "emitted_light_eV": {"HSE06": 3.96, "DD-r²SCAN": 4.44, "HISS": 4.49, "r²SCAN": 3.38}, "its_width_at_0_K_eV": {"HSE06": 0.47, "DD-r²SCAN": 0.47, "HISS": 0.48, "r²SCAN": 0.46}, "absorbed_light_that_frees_the_carrier_eV": {"HSE06": 5.47, "DD-r²SCAN": 6.04, "HISS": 6.11, "r²SCAN": 4.88}, "doubts_on_the_cross_section": "In HSE06 the capture releases over three times its relaxation energy, where one vibration gives far too little, and other routes usually take over. The coupling along the line is very weak, as it is where symmetry forbids it, so other vibrations, or a band just past the edge, may carry the capture. An attractive centre often captures much faster through its hydrogen-like states.", "direct_multiphonon_cross_section_at_300_K_cm²": {"HSE06": "under 1e-24", "DD-r²SCAN": "under 1e-24", "HISS": "under 1e-24", "r²SCAN": "under 1e-24"}, "in_HSE06": {"coupling_eV_per_u½Å": 0.0004, "coupling_taken_at": "Ge_Al–Hf_Al(0)", "Sommerfeld_factor_at_300_K": 16.0}}, "agreement_between_methods": {"the_level_lies": {"in the gap's upper half": "HSE06, DD-r²SCAN, HISS and r²SCAN"}, "the_lower_barrier_on_the_curves_is": {"the electron's": "HSE06, DD-r²SCAN, HISS and r²SCAN"}, "the_electron's_capture_is": {"inverted": "HSE06, DD-r²SCAN, HISS and r²SCAN"}, "the_hole's_capture_is": {"inverted": "HSE06, DD-r²SCAN, HISS and r²SCAN"}, "range_of_λ_among_the_hybrids_as_percent_of_its_mean": 7}, "atoms_in_HSE06": {"orbital_that_takes_the_carrier": "By Löwdin's projections at x = 0.5 and one k-point, which can make like atoms differ, it has 48% on Hf1 (mostly d) and 13% on Ge1 (mostly p), and 2% on the half of the atoms that is furthest from the defect.", "bonds_and_near_distances_that_change_most_Å_from_0_to_-1": ["Ge1–Hf1 2.787 → 2.594", "N3–Hf1 3.143 → 2.990", "N7–Hf1 2.111 → 2.238", "N6–Hf1 2.056 → 2.108", "N5–Hf1 2.054 → 2.103", "N2–Ge1 1.954 → 1.997"], "columns": "atom | place at x = 0, in Å from the defect's middle | move to x = 1, in Å | moments at x = 0 and 1, in μB | Bader charges likewise", "nearest_atoms": ["Ge1 | 0.65 0.38 -1.17 | -0.01 -0.01 0.04 | 0.00 0.14 | 1.09 0.88", "Hf1 | -0.65 -0.38 1.17 | 0.06 0.03 -0.14 | 0.00 0.37 | 2.35 2.11", "N1 | 2.30 -0.44 -1.84 | 0.03 0.01 -0.01 | 0.00 0.03 | -2.24 -2.27", "N2 | 0.78 2.21 -1.83 | 0.02 0.02 -0.01 | 0.00 0.03 | -2.24 -2.27", "N3 | -0.91 -0.52 -1.96 | -0.02 -0.01 0.03 | 0.00 0.03 | -2.27 -2.29", "N4 | 1.03 0.60 1.60 | 0.03 0.02 0.03 | 0.00 0.01 | -2.25 -2.29", "N5 | -2.41 0.53 0.63 | -0.06 0.00 0.02 | 0.00 0.03 | -2.30 -2.35", "N6 | -0.74 -2.36 0.63 | -0.03 -0.05 0.02 | 0.00 0.03 | -2.30 -2.35", "N7 | -0.82 -0.47 3.27 | 0.01 0.01 -0.01 | 0.00 0.01 | -2.30 -2.35"]}, "curves_in_HSE06": {"columns": "x | Q in u½Å | the cell's energy in eV above its own minimum, of Ge_Al–Hf_Al(0) | of Ge_Al–Hf_Al(-1). Brackets mark a point that the curve leaves out, as one charge's electrons are changing their state there or before it, and a dash one that wasn't obtained.", "points": ["-2.20 | -4.95 | 2.613 | –", "-1.62 | -3.65 | 1.406 | –", "-1.06 | -2.39 | 0.600 | (2.037)", "-0.51 | -1.15 | 0.138 | 1.214", "0.00 | 0.00 | 0.000 | 0.556", "0.25 | 0.56 | 0.034 | 0.319", "0.50 | 1.12 | 0.135 | 0.145", "0.75 | 1.69 | 0.307 | 0.037", "1.00 | 2.25 | 0.550 | 0.000", "1.49 | 3.35 | 1.250 | 0.150", "1.97 | 4.44 | 2.243 | 0.616", "2.45 | 5.50 | 3.542 | 1.418", "2.92 | 6.57 | 5.219 | 2.622"]}, "host_crystal": {"primitive_cell_Å": ["3.1071 0.0000 0.0000", "-1.5536 2.6908 0.0000", "0.0000 0.0000 4.9789"], "supercell_matrix": [[-4, 0, 0], [1, -2, 2], [2, 5, 0]], "nearest_image_Å": 12.4, "means_over_directions_in_r²SCAN": {"optical_permittivity": 4.24, "static_permittivity": 8.23, "mean_longitudinal_optical_phonon_meV": 113}, "masses_of_one_band_and_valley_in_HSE06": {"electron": {"density_of_states": 0.3, "harmonic_mean": 0.3}, "hole": {"density_of_states": 1.6, "harmonic_mean": 0.64}}}, "run_times": ["HSE06 relaxation and search for lower electronic states in our DFT code, 3 runs (160 atoms): 18 to 24 s each on one H100.", "HSE06 in our DFT code: both charges' relaxations, the points of both curves, and the searches for lower electronic states (160 atoms): 114 s on one H100.", "HSE06 relaxation of the perfect supercell, and band edges in the primitive cell, in our DFT code (160 atoms): 16 s on one H200.", "HSE06 electron–phonon couplings with the band edges in our DFT code (160 atoms): 103 s on one H100.", "DD-r²SCAN in our DFT code: both charges' relaxations, the points of both curves, and the searches for lower electronic states (160 atoms): 188 s on one H100.", "DD-r²SCAN relaxation of the perfect supercell, and band edges in the primitive cell, in our DFT code (160 atoms): 17 s on one H200.", "HISS in our DFT code: both charges' relaxations, the points of both curves, and the searches for lower electronic states (160 atoms): 196 s on one H100.", "HISS relaxation of the perfect supercell, and band edges in the primitive cell, in our DFT code (160 atoms): 34 s on one H200.", "r²SCAN in our DFT code: both charges' relaxations, the points of both curves, and the searches for lower electronic states (160 atoms): 506 s on 32 vCPUs (AMD EPYC 9755).", "r²SCAN relaxation of the perfect supercell, and band edges in the primitive cell, in our DFT code (160 atoms): 12 s on one H200."]}